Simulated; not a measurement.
{"formula": "HfTiTa14", "space_group": "Cmmm", "property": "optical response and colour of a metal", "method": {"name": "r²SCAN", "program": "dft", "known_error": "In our tests on 21 metals, its reflectance near 633 nm missed the measured one by 4 percentage points in the median, but by 19 to 28 in copper, TiN and AuAl₂, and in an earlier test by 38 in VN."}, "notes": ["The spectrum is that of independent particles, without local fields or spin–orbit coupling. The free electrons' damping isn't calculated, but taken as 0.1 eV. The transitions between bands are smeared by 0.1 eV, and their lifetimes, which would smooth peaks and dips, are left out.", "A reflectance is a flat surface's at normal incidence, and the colour is that of its mirror reflection in daylight. They and ε are means over polarisations. The film is free-standing and has that mean ε, and the sunlight is AM1.5G. The sphere is far smaller than the wavelength, and a value for a range is a mean over photon energy. The dip is the lowest clear local minimum from 390 to 750 nm, and its place is only rough.", "The lowest plasmon is taken as the first energy at which ε₁ rises through zero with an ε₂ under 2, or under 5 if that zero is sharp. The strongest peak of energy loss can lie far higher. Over 8 eV ε₁ often grazes zero, so the plasmon can be many eV wide, and another zero could have counted. Its energy hasn't been tested against measurement."], "values": {"unscreened_plasma_energy_of_free_electrons_eV": 6.11, "least_unscreened_plasma_energy_over_polarisations_eV": 5.29, "polarisation_of_plasmon_and_onset": "along a", "lowest_plasmon_eV": 21.25, "interband_onset_eV": null, "reflectance_percent": {"450 nm": 40, "550 nm": 36, "633 nm": 61, "650 nm": 66}, "permittivity_at_633_nm": {"ε1": -6.1, "ε2": 6.5}, "dip_in_reflectance": {"wavelength_nm": 530, "reflectance_percent": 35}, "interband_ε2": {"0.5 eV": 105, "0.75 eV": 33, "1 eV": 17, "1.25 eV": 12, "1.5 eV": 8.8, "2 eV": 6.1, "3 eV": 13, "5 eV": 15}, "plasmonic_quality_−ε1/ε2_at_633_nm": 0.93, "colour_CIELAB": {"L*": 70, "a*": 16, "b*": 2, "C*": 17}, "sunlight_absorbed_by_an_opaque_piece_percent": 31, "daylight_through_a_10_nm_film_percent": 48, "width_of_hyperbolic_range_eV": 0.0, "absorption_of_a_small_sphere_in_water_um2_per_um3": {"400 to 700 nm": 20, "700 to 1350 nm": 3.1}, "mean_interband_ε2_from_800_to_2500_nm": 27}, "structure": {"cell": {"a": 6.617, "b": 9.4, "c": 9.359}, "sites": [["Hf", "2a", 0, 0, 0], ["Ti", "2b", 0.5, 0, 0], ["Ta", "2c", 0.5, 0, 0.5], ["Ta", "2d", 0, 0, 0.5], ["Ta", "4e", 0.25, 0.25, 0], ["Ta", "4f", 0.25, 0.25, 0.5], ["Ta", "8n", 0, 0.2493, 0.2483], ["Ta", "8o", 0.2552, 0, 0.2568]], "relaxed_in": "r²SCAN", "starting_structure": "a calculated one from the Alexandria database"}, "ground_state": {"method": "r²SCAN", "program": "dft", "energy_above_hull_meV_per_atom": 58, "magnetic_order": "none"}, "notes_on_the_results": {"notes": ["The free electrons' plasma energy is 6.11 eV (7.3 along a, 5.6 along b and 5.3 along c). The plasmon is given for light polarised along a, where the crystal conducts best. That polarisation's ε₁ first rises through zero at 2.20 eV, but with an ε₂ of 7.3 that is too damped to count as a plasmon. The lowest zero that is sharp, or has little loss, is the plasmon at 21.25 eV.", "Up to 8 eV, the mean ε₂ of the transitions between bands has a local peak of 21 at 5.5 eV. For light polarised along a, the ε₂ of the transitions between bands is already over 1 at 0.3 eV, the lowest energy that is looked at, so no onset is given. A clear window, in which it stays under 1 just above the plasmon, is looked for only where the plasmon lies under 5 eV.", "At 633 nm, depending on the polarisation, it reflects 60% along a, 60% along b and 64% along c, a contrast of 4 points.", "Between 0.5 and 5 eV, a small sphere of it in water absorbs with its most prominent peak at 2.06 eV, where its cross-section for each volume is 33 μm² per μm³ and ε is −3.8 + 6.3i for the polarisation that absorbs most. The sphere's plasmon needs ε₁ near −3.5 and a small ε₂."]}, "run_times": {"this_property": ["r²SCAN single point with independent-particle optics (16 atoms, 240 k-points, 120-point k-mesh for the optics, 280 bands, k·p interpolation between the k-points): 3.0 min on 16 vCPUs (Intel Xeon)."]}}